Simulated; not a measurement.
{"formula": "Na2ZnGe2Se6", "space_group": "I4/mcm", "property": "relaxed structure and ground state", "method": {"name": "vdW-DF3-opt2", "program": "VASP 6.6.1", "in_general": "The crystal is relaxed with density functional theory in VASP, a plane-wave PAW code, using vdW-DF3-opt2, a nonlocal van der Waals functional, with spin. DFT starts from a learned potential's guess (PET-MAD or PET-OMat) where that lies near the starting structure, and from the starting structure too where the guess goes far. A few collinear magnetic orders are tried wherever a moment survives, and the relaxation keeps the starting symmetry unless such an order lowers it. All this is at 0 K, for perfectly ordered crystals, without zero-point energy, spin–orbit coupling or a Hubbard U. VASP gives the energies, forces and stresses, and our own optimiser moves the atoms and the cell, with the stress corrected for the finite cutoff."}, "structure": {"cell": {"a": 7.746, "c": 18.817}, "sites": [["Na", "8f", 0, 0, 0.1155], ["Zn", "4b", 0, 0.5, 0.25], ["Ge", "8g", 0, 0.5, 0.0857], ["Se", "8h", 0.1665, 0.6665, 0], ["Se", "16l", 0.1713, 0.6713, 0.3376]], "relaxed_in": "vdW-DF3-opt2", "starting_structure": "a measured one from the Crystallography Open Database", "before_relaxation": {"space_group": "I4/mcm", "cell": {"a": 7.757, "c": 18.734}, "sites": [["Na", "8f", 0, 0, 0.1171], ["Zn", "4b", 0, 0.5, 0.25], ["Ge", "8g", 0, 0.5, 0.0853], ["Se", "8h", 0.1623, 0.6623, 0], ["Se", "16l", 0.1683, 0.6683, 0.3386]]}}, "values": {"volume_Å3_per_atom": 25.66, "density_g_per_cm3": 4.3, "formation_energy_eV_per_atom": -0.59, "band_gap_eV": 1.12, "least_direct_gap_eV": 1.21, "magnetic_order": "none"}, "measured": ["Measured at an unlisted temperature: a = 7.757 Å and c = 18.734 Å (Zhou et al., Dalton Transactions, 2016; COD 7038847). The relaxed volume is 0.2% larger. In the measured cell, the relaxed fractional coordinates put every atom within 0.05 Å of its measured place."], "notes_on_the_results": {"notes": ["Relaxed Na₂ZnGe₂Se₆: space group I4/mcm, 22 atoms in the primitive cell, 25.66 Å³ per atom, 4.30 g/cm³", "Neighbours: Na has 8 Se (4 at 3.00 and 4 at 3.61 Å). Zn has 4 Se at 2.50 Å [ZnSe₄ tetrahedron, angles 97 to 116°]. Ge has 4 Se (2 at 2.37 and 2 at 2.43 Å) [GeSe₄ tetrahedron, angles 97 to 114°]. Se1 has 2 Ge at 2.43 Å (83° apart) and 4 Na at 3.61 Å. Se2 has 1 Ge at 2.37 Å, 1 Zn at 2.50 Å (Ge–Se–Zn 79°) and 2 Na at 3.00 Å. The shortest Zn–Ge distance is 3.09 Å, Ge–Ge 3.22 Å and Na–Ge 3.91 Å.", "Formation energy: −0.590 eV per atom, from bcc Na (space group Im-3m), hcp Zn (space group P6_3/mmc), Ge (space group Fd-3m) and trigonal Se (space group P3_121).", "Magnetism: no moments survive from a start with parallel spins.", "Band gap (vdW-DF3-opt2): 1.12 eV, indirect, from a point near k = (0.22, 0.22, 0) to the zone-boundary point k = (0, 0, 1). The least direct gap is 1.21 eV, at the zone-boundary point k = (0, 0, 1). Here k is in the reciprocal axes of the conventional cell."]}, "run_times": {"this_calculation": ["VASP, vdW-DF3-opt2 single point, 2 runs (22 atoms): 58 s (9 k-points, spin-polarised, light settings) and 85 s (32 k-points) on 32 vCPUs.", "The learned potential PET-OMat, finite-difference Hessian to precondition DFT's relaxation (22 atoms): 12 s on 4 vCPUs (Intel Xeon).", "VASP, vdW-DF3-opt2 relaxation (22 atoms, 9 k-points, 3 steps): 2.2 min on 32 vCPUs (Intel Xeon).", "VASP, vdW-DF3-opt2 single point with band energies (22 atoms, 3×3×3 k-mesh, bands at 57 k-points): 3.2 min on 32 vCPUs (AMD EPYC).", "Together these used 4.2 vCPU-hours."]}}